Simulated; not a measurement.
{"material": "AgNb₀.₅Sb₀.₅O₃/SrSnO₃ on KTaO₃(001)", "family": "junctions of perovskite oxides", "design": {"substrate": "KTaO3", "face": "001", "first": "AgNb0.5Sb0.5O3", "second": "SrSnO3"}, "junction": "AgNb₀.₅Sb₀.₅O₃/SrSnO₃ on KTaO₃(001)", "structure": "perovskite", "substrate": "KTaO₃", "face": "(001)", "method": {"program": "dft", "version": "0.2.0 for most permittivities and relaxations of superlattices", "settings": "PAW at 520 eV. Each layer is relaxed in r²SCAN as a strained bulk crystal. Its band edges are those of a dielectric-dependent hybrid, which is PBE0 with its share of exact exchange set once to the inverse of the layer's electronic permittivity in r²SCAN. r²SCAN adds the shifts from a finer k-mesh and from spin–orbit coupling. The potentials at the atoms of an r²SCAN superlattice line up the two layers, whose middles are held while the interfaces relax, and the barriers are the mean of its two interfaces'."}, "check_against_measurements": {"summary": "The barrier for holes was compared with five measured junctions (Schafranek et al., 2011; Treske et al., 2015; Baniecki et al., 2017; Kim et al., 2019; Hoffmann et al., 2026), which are too few for a verdict. Two of the five are photoemission values that their authors think 0.3 and 0.4 eV too small, and two more junctions were left out since laboratories disagree. Its mean error was 0.58 eV in a value, more than the measured values' mean size of 0.34 eV, and 0.43 eV in a change between two junctions, which beats predicting no change (0.73 eV) only through one of the five. Two barriers calculated as 1.1 eV were measured as 0.16 and 0.30 eV, and one calculated as −0.54 eV as 0.15 eV. HSE06, which hadn't been chosen beforehand, did better on the same five, with 0.37 eV in a value and 0.16 eV in a change. The barrier for electrons did worse than predicting no change, with a mean error of 1.2 eV on six junctions, whose values were derived from valence offsets and gaps, or from tunnelling fits that their authors call underestimates (Kim et al., 2017 and 2019; Cho et al., 2021). Alloys and the gaps are unchecked.", "properties": {"barrier for holes": {"bar": "missed, with too few cases, an error in a change of 0.43 eV, against a bar of 0.35 and 0.73 for predicting no change, and an error in a value of 0.58 eV, against a bar of 0.17", "least_change_taken_as_resolved": "0.75 eV"}}, "failed": {"barrier for electrons": "an error in a change of 0.83 eV, against a bar of 0.13 and 0.27 for predicting no change"}}, "warnings": "An alloy is one small ordered cell, the interfaces are undoped, and the atoms don't vibrate. Whether a layer could be grown, or would relax its strain, separate or take another structure, is untested. Each bulk layer keeps a centre of inversion, so a ferroelectric is calculated unpolarised. The superlattice's free planes can polarise. In five junctions with a titanate, barring their moves in the plane changed the r²SCAN line-up by up to 0.05 eV. Relaxed in the DFT code's r²SCAN, eleven alloys' lattice constants lay from 0.1% below to 0.8% above the interpolated ones, so an alloy's strains can be out by that much. Two B cations in equal amounts are in rock-salt order, whose gap may be far from a random alloy's. The layers share an AO plane at one interface and a BO₂ plane at the other, and the barriers are the mean of the two. Those planes leave no charge even where the cations' valences differ, so any electron gas is left out.", "definitions": "The barrier for electrons is the second layer's conduction edge less the first's, and that for holes is the first's valence edge less the second's. Of the four methods, the last is the result, and the only one that the check against measurements speaks of. The substrate only sets the lattice in the plane. Strain is positive under tension, against a lattice that in an alloy is interpolated linearly between calculated ones.", "barriers_from_the_first_layer_into_the_second_eV": {"r²SCAN": {"electrons": 0.265, "holes": 0.687}, "HSE06": {"electrons": 0.167, "holes": 0.626}, "dielectric-dependent hybrid": {"electrons": 0.356, "holes": 1.132}, "that hybrid with spin–orbit coupling": {"electrons": 0.357, "holes": 1.221}}, "calculated_alignment": "straddling (type I)", "layers": [{"material": "AgNb₀.₅Sb₀.₅O₃", "is_an_ordered_model_of_an_alloy": true, "strains_along_the_cell_vectors_in_the_plane_percent": [1.9, 1.9], "principal_strains_in_the_plane_percent": [1.9, 1.9], "strain_along_the_growth_percent": -1.38, "mean_bonds_A": {"Nb–O": 2.005, "Sb–O": 1.998}, "mean_B_O_B_angles_degrees": {"in the plane": 163.9, "across the plane": 155.9}, "electronic_permittivity_r2scan": 5.63, "share_of_exact_exchange": 0.178, "orbitals_of_the_edges_r2scan": {"valence": {"O 2p": 0.43, "Ag 4d": 0.568}, "conduction": {"O 2s": 0.152, "O 2p": 0.127, "Nb 5s": 0.006, "Nb 4d": 0.429, "Sb 5s": 0.272, "Ag 4d": 0.01}}, "gap_eV": {"r²SCAN": 1.878, "HSE06": 2.965, "dielectric-dependent hybrid": 3.036, "that hybrid with spin–orbit coupling": 2.952}, "structure_before_relaxing_A": {"symbols": ["O", "O", "O", "O", "O", "O", "O", "O", "O", "O", "O", "O", "Nb", "Sb", "Sb", "Nb", "Ag", "Ag", "Ag", "Ag"], "cell": [[5.643, 0.0, 0.0], [0.0, 5.643, 0.0], [0.0, 0.0, 7.744233]], "positions": [[1.269675, 1.551825, -0.193604], [4.091175, 1.269675, 0.193604], [1.551825, 4.373325, -0.193604], [4.373325, 4.091175, 0.193604], [0.282153, 0.0, 1.936058], [2.539347, 2.8215, 1.936058], [1.269675, 1.551825, 4.06572], [4.091175, 1.269675, 3.678513], [1.551825, 4.373325, 4.06572], [4.373325, 4.091175, 3.678513], [-0.282153, 0.0, 5.808175], [3.103653, 2.8215, 5.808175], [0.0, 0.0, 0.0], [2.8215, 2.8215, 0.0], [0.0, 0.0, 3.872117], [2.8215, 2.8215, 3.872117], [2.8215, 0.0, 1.936058], [0.0, 2.8215, 1.936058], [2.8215, 0.0, 5.808175], [0.0, 2.8215, 5.808175]]}, "structure_after_relaxing_A": {"symbols": ["O", "O", "O", "O", "O", "O", "O", "O", "O", "O", "O", "O", "Nb", "Sb", "Sb", "Nb", "Ag", "Ag", "Ag", "Ag"], "cell": [[5.643, 0.0, 0.0], [0.0, 5.643, 0.0], [0.005951, 0.0, 7.723836]], "positions": [[1.419494, 1.41127, 7.441614], [4.230328, 1.412091, 0.282275], [1.418624, 4.230909, 7.441561], [4.229457, 4.23173, 0.282222], [0.413067, -0.000315, 1.935547], [2.411409, 2.821185, 1.926371], [1.411803, 1.409409, 4.144193], [4.238018, 1.41023, 3.579696], [1.410933, 4.23277, 4.144141], [4.237148, 4.233591, 3.579643], [5.235885, 0.000315, 5.788289], [3.237542, 2.821815, 5.797465], [0.0, 0.0, -0.0], [2.8215, 2.8215, 0.0], [0.002976, 0.0, 3.861918], [2.824476, 2.8215, 3.861918], [2.844228, 0.000232, 1.943622], [-0.019752, 2.821732, 1.918296], [2.804724, -0.000232, 5.780214], [0.025703, 2.821268, 5.80554]]}}, {"material": "SrSnO₃", "is_an_ordered_model_of_an_alloy": false, "strains_along_the_cell_vectors_in_the_plane_percent": [-1.4, -1.4], "principal_strains_in_the_plane_percent": [-1.4, -1.4], "strain_along_the_growth_percent": 1.14, "mean_bonds_A": {"Sn–O": 2.05}, "mean_B_O_B_angles_degrees": {"in the plane": 156.6, "across the plane": 160.6}, "electronic_permittivity_r2scan": 3.94, "share_of_exact_exchange": 0.254, "orbitals_of_the_edges_r2scan": {"valence": {"O 2p": 0.992, "Sr 4p": 0.005}, "conduction": {"O 2s": 0.244, "O 2p": 0.196, "Sn 5s": 0.459, "Sr 4s": 0.008, "Sr 5s": 0.093}}, "gap_eV": {"r²SCAN": 2.829, "HSE06": 3.758, "dielectric-dependent hybrid": 4.525, "that hybrid with spin–orbit coupling": 4.53}, "structure_before_relaxing_A": {"symbols": ["O", "O", "O", "O", "O", "O", "O", "O", "O", "O", "O", "O", "Sn", "Sn", "Sn", "Sn", "Sr", "Sr", "Sr", "Sr"], "cell": [[5.643, 0.0, 0.0], [0.0, 5.643, 0.0], [0.0, 0.0, 8.162655]], "positions": [[1.269675, 1.551825, -0.204055], [4.091175, 1.269675, 0.204055], [1.551825, 4.373325, -0.204055], [4.373325, 4.091175, 0.204055], [0.282166, 0.0, 2.040664], [2.539334, 2.8215, 2.040664], [1.269675, 1.551825, 4.285382], [4.091175, 1.269675, 3.877272], [1.551825, 4.373325, 4.285382], [4.373325, 4.091175, 3.877272], [-0.282166, 0.0, 6.121991], [3.103666, 2.8215, 6.121991], [0.0, 0.0, 0.0], [2.8215, 2.8215, 0.0], [0.0, 0.0, 4.081327], [2.8215, 2.8215, 4.081327], [2.8215, 0.0, 2.040664], [0.0, 2.8215, 2.040664], [2.8215, 0.0, 6.121991], [0.0, 2.8215, 6.121991]]}, "structure_after_relaxing_A": {"symbols": ["O", "O", "O", "O", "O", "O", "O", "O", "O", "O", "O", "O", "Sn", "Sn", "Sn", "Sn", "Sr", "Sr", "Sr", "Sr"], "cell": [[5.643, 0.0, 0.0], [0.0, 5.643, 0.0], [0.0, 0.0, 8.186192]], "positions": [[1.186741, 1.63343, 7.92044], [4.008241, 1.18807, 0.265752], [1.634759, 4.45493, 7.92044], [4.456259, 4.00957, 0.265752], [0.343443, 0.062796, 2.046548], [2.478057, 2.884296, 2.046548], [1.186741, 1.63343, 4.358848], [4.008241, 1.18807, 3.827344], [1.634759, 4.45493, 4.358848], [4.456259, 4.00957, 3.827344], [5.299557, -0.062796, 6.139644], [3.164943, 2.758704, 6.139644], [0.0, -0.0, 0.0], [2.8215, 2.8215, 0.0], [0.0, 0.0, 4.093096], [2.8215, 2.8215, 4.093096], [2.849988, -0.152127, 2.046548], [-0.028488, 2.669373, 2.046548], [2.793012, 0.152127, 6.139644], [0.028488, 2.973627, 6.139644]]}}], "superlattice": {"thicknesses_A": {"AgNb₀.₅Sb₀.₅O₃": 21.2, "SrSnO₃": 26.6}, "atoms_held": [1, 3, 6, 8, 11, 14, 17, 20, 23, 26, 29, 31, 34, 36, 39, 42, 45, 48, 51, 53, 56, 59, 63, 66, 70, 73, 76, 79, 82, 85, 89, 92, 95, 98, 102, 105, 108, 111, 115, 118], "structure_before_relaxing_A": {"symbols": ["O", "O", "O", "O", "O", "O", "O", "O", "O", "O", "O", "O", "O", "O", "O", "O", "O", "O", "O", "O", "O", "O", "O", "O", "O", "O", "O", "O", "O", "O", "O", "O", "O", "Nb", "Nb", "Nb", "Sb", "Sb", "Sb", "Sb", "Sb", "Nb", "Nb", "Nb", "Ag", "Ag", "Ag", "Ag", "Ag", "Ag", "Ag", "Ag", "Ag", "Ag", "Ag", "O", "O", "O", "O", "O", "O", "O", "O", "O", "O", "O", "O", "O", "O", "O", "O", "O", "O", "O", "O", "O", "O", "O", "O", "O", "O", "O", "O", "O", "O", "O", "O", "O", "O", "O", "O", "O", "O", "O", "Sn", "Sn", "Sn", "Sn", "Sn", "Sn", "Sn", "Sn", "Sn", "Sn", "Sn", "Sn", "Sn", "Sr", "Sr", "Sr", "Sr", "Sr", "Sr", "Sr", "Sr", "Sr", "Sr", "Sr", "Sr", "Sr"], "cell": [[5.643, 0.0, 0.0], [0.0, 5.643, 0.0], [0.016365, 0.0, 47.845673]], "positions": [[1.429908, 1.41127, 47.563451], [1.419494, 1.41127, 7.441614], [1.425445, 1.41127, 15.16545], [4.236279, 1.412091, 8.006111], [4.24223, 1.412091, 15.729947], [1.429038, 4.230909, 47.563398], [1.418624, 4.230909, 7.441561], [1.424575, 4.230909, 15.165397], [4.235408, 4.23173, 8.006058], [4.241359, 4.23173, 15.729894], [0.413067, 5.642685, 1.935547], [0.419018, 5.642685, 9.659383], [0.424969, 5.642685, 17.383219], [2.411409, 2.821185, 1.926371], [2.41736, 2.821185, 9.650207], [2.423311, 2.821185, 17.374043], [1.411803, 1.409409, 4.144193], [1.417754, 1.409409, 11.868029], [1.423705, 1.409409, 19.591865], [4.238018, 1.41023, 3.579696], [4.243969, 1.41023, 11.303532], [4.24992, 1.41023, 19.027368], [1.410933, 4.23277, 4.144141], [1.416884, 4.23277, 11.867977], [1.422835, 4.23277, 19.591813], [4.237148, 4.233591, 3.579643], [4.243099, 4.233591, 11.303479], [4.24905, 4.233591, 19.027315], [5.235885, 0.000315, 5.788289], [5.241836, 0.000315, 13.512125], [3.237542, 2.821815, 5.797465], [3.243493, 2.821815, 13.521301], [3.249444, 2.821815, 21.245137], [-0.0, -0.0, -0.0], [0.005951, -0.0, 7.723836], [0.011902, -0.0, 15.447672], [2.827451, 2.8215, 7.723836], [2.833402, 2.8215, 15.447672], [0.002976, -0.0, 3.861918], [0.008927, -0.0, 11.585754], [0.014878, -0.0, 19.30959], [2.824476, 2.8215, 3.861918], [2.830427, 2.8215, 11.585754], [2.836378, 2.8215, 19.30959], [2.844228, 0.000232, 1.943622], [2.850179, 0.000232, 9.667458], [2.85613, 0.000232, 17.391294], [5.623248, 2.821732, 1.918296], [5.629199, 2.821732, 9.642132], [5.63515, 2.821732, 17.365968], [2.804724, 5.642768, 5.780214], [2.810675, 5.642768, 13.50405], [0.025703, 2.821268, 5.80554], [0.031654, 2.821268, 13.529376], [0.037605, 2.821268, 21.253212], [1.203106, 1.63343, 23.021345], [1.203106, 1.63343, 31.207537], [1.203106, 1.63343, 39.393729], [4.024606, 1.18807, 23.552849], [4.024606, 1.18807, 31.739041], [4.024606, 1.18807, 39.925233], [4.008241, 1.18807, 0.265752], [1.651124, 4.45493, 23.021345], [1.651124, 4.45493, 31.207537], [1.651124, 4.45493, 39.393729], [4.472624, 4.00957, 23.552849], [4.472624, 4.00957, 31.739041], [4.472624, 4.00957, 39.925233], [4.456259, 4.00957, 0.265752], [0.359808, 0.062796, 25.333645], [0.359808, 0.062796, 33.519837], [0.359808, 0.062796, 41.706029], [2.494422, 2.884296, 25.333645], [2.494422, 2.884296, 33.519837], [2.494422, 2.884296, 41.706029], [1.203106, 1.63343, 27.645945], [1.203106, 1.63343, 35.832137], [1.203106, 1.63343, 44.018329], [4.024606, 1.18807, 27.114441], [4.024606, 1.18807, 35.300633], [4.024606, 1.18807, 43.486825], [1.651124, 4.45493, 27.645945], [1.651124, 4.45493, 35.832137], [1.651124, 4.45493, 44.018329], [4.472624, 4.00957, 27.114441], [4.472624, 4.00957, 35.300633], [4.472624, 4.00957, 43.486825], [5.315922, 5.580204, 21.240549], [5.315922, 5.580204, 29.426741], [5.315922, 5.580204, 37.612933], [5.315922, 5.580204, 45.799125], [3.181308, 2.758704, 29.426741], [3.181308, 2.758704, 37.612933], [3.181308, 2.758704, 45.799125], [0.016365, -0.0, 23.287097], [0.016365, -0.0, 31.473289], [0.016365, -0.0, 39.659481], [2.837865, 2.8215, 23.287097], [2.837865, 2.8215, 31.473289], [2.837865, 2.8215, 39.659481], [2.8215, 2.8215, 0.0], [0.016365, -0.0, 27.380193], [0.016365, -0.0, 35.566385], [0.016365, -0.0, 43.752577], [2.837865, 2.8215, 27.380193], [2.837865, 2.8215, 35.566385], [2.837865, 2.8215, 43.752577], [2.866353, 5.490873, 25.333645], [2.866353, 5.490873, 33.519837], [2.866353, 5.490873, 41.706029], [5.630877, 2.669373, 25.333645], [5.630877, 2.669373, 33.519837], [5.630877, 2.669373, 41.706029], [2.809377, 0.152127, 21.240549], [2.809377, 0.152127, 29.426741], [2.809377, 0.152127, 37.612933], [2.809377, 0.152127, 45.799125], [0.044853, 2.973627, 29.426741], [0.044853, 2.973627, 37.612933], [0.044853, 2.973627, 45.799125]]}, "structure_after_relaxing_A": {"symbols": ["O", "O", "O", "O", "O", "O", "O", "O", "O", "O", "O", "O", "O", "O", "O", "O", "O", "O", "O", "O", "O", "O", "O", "O", "O", "O", "O", "O", "O", "O", "O", "O", "O", "Nb", "Nb", "Nb", "Sb", "Sb", "Sb", "Sb", "Sb", "Nb", "Nb", "Nb", "Ag", "Ag", "Ag", "Ag", "Ag", "Ag", "Ag", "Ag", "Ag", "Ag", "Ag", "O", "O", "O", "O", "O", "O", "O", "O", "O", "O", "O", "O", "O", "O", "O", "O", "O", "O", "O", "O", "O", "O", "O", "O", "O", "O", "O", "O", "O", "O", "O", "O", "O", "O", "O", "O", "O", "O", "O", "Sn", "Sn", "Sn", "Sn", "Sn", "Sn", "Sn", "Sn", "Sn", "Sn", "Sn", "Sn", "Sn", "Sr", "Sr", "Sr", "Sr", "Sr", "Sr", "Sr", "Sr", "Sr", "Sr", "Sr", "Sr", "Sr"], "cell": [[5.643, 0.0, 0.0], [0.0, 5.643, 0.0], [0.016365, 0.0, 47.845673]], "positions": [[1.283281, 1.463545, 47.469762], [1.419494, 1.41127, 7.441614], [1.477403, 1.353549, 15.154832], [4.236279, 1.412091, 8.006111], [4.303546, 1.467242, 15.716037], [1.508756, 4.341515, 47.461727], [1.418624, 4.230909, 7.441561], [1.371579, 4.177712, 15.184504], [4.235408, 4.23173, 8.006058], [4.187646, 4.283552, 15.730182], [0.42436, 5.658498, 1.925545], [0.419018, 5.642685, 9.659383], [0.399146, 5.669908, 17.388503], [2.407633, 2.814076, 1.961195], [2.41736, 2.821185, 9.650207], [2.437435, 2.767698, 17.363221], [1.467952, 1.359854, 4.155374], [1.417754, 1.409409, 11.868029], [1.353488, 1.456383, 19.632521], [4.309133, 1.477444, 3.562363], [4.243969, 1.41023, 11.303532], [4.118487, 1.235881, 19.14073], [1.361102, 4.198649, 4.148212], [1.416884, 4.23277, 11.867977], [1.560804, 4.328894, 19.531217], [4.191254, 4.304492, 3.554645], [4.243099, 4.233591, 11.303479], [4.349235, 4.109837, 19.020206], [5.233716, 0.013076, 5.789836], [5.241836, 0.000315, 13.512125], [3.239419, 2.835539, 5.800864], [3.243493, 2.821815, 13.521301], [3.176772, 2.83816, 21.221275], [0.009793, -0.007266, 0.00265], [0.005951, 0.0, 7.723836], [0.01184, 0.002077, 15.441253], [2.827451, 2.8215, 7.723836], [2.835482, 2.818021, 15.444456], [-6.7e-05, 0.009002, 3.863936], [0.008927, 0.0, 11.585754], [0.026762, -0.013114, 19.315159], [2.804667, 2.826428, 3.850296], [2.830427, 2.8215, 11.585754], [2.849317, 2.837783, 19.315001], [2.861626, -0.001427, 1.944428], [2.850179, 0.000232, 9.667458], [2.849673, -0.002672, 17.355464], [5.614666, 2.818575, 1.921783], [5.629199, 2.821732, 9.642132], [5.648141, 2.804842, 17.361831], [2.807817, 5.631997, 5.78591], [2.810675, 5.642768, 13.50405], [0.015002, 2.820543, 5.810671], [0.031654, 2.821268, 13.529376], [0.009576, 2.864186, 21.375661], [1.222895, 1.608108, 22.96546], [1.203106, 1.63343, 31.207537], [1.199917, 1.630822, 39.400252], [4.022855, 1.169571, 23.495897], [4.024606, 1.18807, 31.739041], [4.022787, 1.180123, 39.927771], [4.101325, 1.187278, 0.123202], [1.702407, 4.48639, 23.151282], [1.651124, 4.45493, 31.207537], [1.653722, 4.451866, 39.39876], [4.425441, 4.050711, 23.651026], [4.472624, 4.00957, 31.739041], [4.473543, 4.001432, 39.927376], [4.427976, 4.066603, 0.121628], [0.355878, 0.104357, 25.341375], [0.359808, 0.062796, 33.519837], [0.354246, 0.046308, 41.705271], [2.498283, 2.807348, 25.345945], [2.494422, 2.884296, 33.519837], [2.500008, 2.871002, 41.707091], [1.212326, 1.623178, 27.675891], [1.203106, 1.63343, 35.832137], [1.201299, 1.609502, 44.008001], [4.030599, 1.181464, 27.146456], [4.024606, 1.18807, 35.300633], [4.021881, 1.161832, 43.499983], [1.655974, 4.448253, 27.629232], [1.651124, 4.45493, 35.832137], [1.646276, 4.431356, 44.014458], [4.476667, 4.004137, 27.109926], [4.472624, 4.00957, 35.300633], [4.473725, 3.987974, 43.50638], [5.321329, 5.439327, 21.230375], [5.319194, 5.565973, 29.431176], [5.315922, 5.580204, 37.612933], [5.347356, 5.581369, 45.817932], [3.183755, 2.766901, 29.432786], [3.181308, 2.758704, 37.612933], [3.177148, 2.741548, 45.788553], [0.027523, -0.028377, 23.295533], [0.016365, 0.0, 31.473289], [0.015002, -0.006373, 39.657177], [2.83943, 2.815993, 23.305547], [2.837865, 2.8215, 31.473289], [2.838669, 2.815259, 39.657074], [2.81013, 2.813328, -0.018964], [0.02151, -0.002367, 27.384431], [0.016365, 0.0, 35.566385], [0.018234, -0.021541, 43.749562], [2.842765, 2.811862, 27.386943], [2.837865, 2.8215, 35.566385], [2.834208, 2.798064, 43.750276], [2.878119, 5.489897, 25.345308], [2.866353, 5.490873, 33.519837], [2.863851, 5.479123, 41.704113], [5.638884, 2.667238, 25.330383], [5.630877, 2.669373, 33.519837], [5.631674, 2.658279, 41.705704], [2.818487, 0.102596, 21.337027], [2.810975, 0.147638, 29.422727], [2.809377, 0.152127, 37.612933], [2.826493, 0.100633, 45.799844], [0.043872, 2.971238, 29.427256], [0.044853, 2.973627, 37.612933], [0.034232, 2.928998, 45.797859]]}}, "run_times": ["r²SCAN relaxation of a strained layer in the DFT code, 4 runs (20 atoms): 29 to 58 s each on 16 vCPUs (AMD EPYC, Intel Xeon).", "r²SCAN bands and permittivity of a strained layer in the DFT code, 2 runs (20 atoms): 74 to 100 s each on 16 vCPUs (AMD EPYC, Intel Xeon).", "r²SCAN, HSE06, dielectric-dependent hybrid and spin–orbit levels of a strained layer in the DFT code, 2 runs (20 atoms): 91 to 207 s each on 16 vCPUs (AMD EPYC, Intel Xeon).", "r²SCAN relaxation of the superlattice (120 atoms): 213 s on 16 vCPUs (AMD EPYC)."]}